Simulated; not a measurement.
{"formula": "YSc3Te2", "space_group": "C2/m", "property": "plasma frequency and Fermi velocity", "method": {"name": "r²SCAN+rVV10", "program": "The DFT code and BoltzTraP2 26.3.1", "known_error": "In our tests on 28 metals, its plasma frequencies missed the measured ones by 13% in the median and were mostly too high, most of all in the magnets Fe and FeSn, at 1.7 and 2.6 times the measured."}, "notes": ["BoltzTraP2 interpolated the bands from 198 irreducible k-points. The sums over the Fermi surface are at 300 K, without spin–orbit coupling. The plasma frequency is Drude's, unscreened. All electrons are taken to have one mean free path λ, which isn't calculated. Correlations that make electrons heavier are left out.", "These are the figures of the magnetic order that is given, and can change much with that order.", "The remaining notes are on the crystal's structure and ground state.", "r²SCAN+rVV10 can give a metal moments that are too large, or that the real one lacks, and can choose the wrong order."], "caution": "The crystal's structure or ground state is in some doubt; see the notes after the results.", "values": {"plasma_frequency_eV": 1.42, "rms_fermi_velocity_1e5_m_per_s": 2.15, "resistivity_times_mean_free_path_1e-16_ohm_m2": 57.1, "lowest_plasma_frequency_eV": 1.24, "highest_plasma_frequency_eV": 1.63, "resistivity_times_mean_free_path_along_best_axis_1e-16_ohm_m2": 42.3, "resistivity_times_mean_free_path_along_worst_axis_1e-16_ohm_m2": 74.5, "spin_polarisation_of_current_percent": -10}, "structure": {"cell": {"a": 15.13, "b": 4.022, "c": 11.488, "beta": 117.87}, "sites": [["Y", "4i", 0.1344, 0, 0.0632], ["Sc", "4i", 0.0415, 0, 0.3594], ["Sc", "4i", 0.2826, 0, 0.6114], ["Sc", "4i", 0.383, 0, 0.4025], ["Te", "4i", 0.1926, 0, 0.8141], ["Te", "4i", 0.4814, 0, 0.844]], "relaxed_in": "r²SCAN+rVV10", "starting_structure": "a calculated one from the Alexandria database"}, "ground_state": {"method": "r²SCAN+rVV10", "program": "dft", "energy_above_hull_meV_per_atom": 62, "magnetic_order": "ferromagnetic", "kind_of_order_is_decided_in_this_method": false}, "notes_on_the_results": {"notes": ["The plasma frequency is 1.63 eV along b, 1.35 at 16° from the normal to the ab plane and 1.24 at 16° from a, with a root mean square of 1.42.", "The resistivity times λ is 42.3 × 10⁻¹⁶ Ω m² along b, 64.6 at 11° from the normal to the ab plane and 74.5 at 11° from a, with a harmonic mean of 57.1.", "The mean plasma frequency is 0.95 eV for the majority spin and 1.05 eV for the minority spin, which add in squares. In these sums the two spins have 0.20 and 0.22 states per eV and atom, with root-mean-square velocities of 2.09 and 2.21 × 10⁵ m/s. With one relaxation time, the current's spin polarisation is 10%, in favour of the minority spin.", "The remaining notes are on the crystal's structure and ground state.", "The magnetic order is undecided, since the lowest states are too close to rank with confidence."]}, "run_times": {"this_property": ["r²SCAN+rVV10 single point with band energies, 3 runs (12 atoms, 288 k-points, spin-polarised): from 1.9 min (bands at 85 k-points) to 2.0 min (bands at 198 k-points) on 16 vCPUs (Intel Xeon), summing to 5.9 min.", "BoltzTraP2, band interpolation and Boltzmann transport, 2 runs (12 atoms, 13 bands): 3 s (85 irreducible k-points) and 4 s (198 irreducible k-points) on 4 vCPUs (AMD EPYC).", "Together these used 95 vCPU-minutes."]}}